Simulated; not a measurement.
{"series": "The resistance of the (3 3 10)[1-10] symmetric tilt boundary in C11b conductors", "what_changes": "the conductor, and with it any crystal structure and the boundary's lowest form, such as which element lies on its plane", "about": "These values are gathered from the members' own records, and the series may have further members that aren't given here. A pair of members is compared in the methods that have both. The methods disagree on it if two put it in opposite orders, each by more than any stated margin, and it's otherwise too close to tell if one is within that margin. Signs are counted likewise. A percentage is null where the mean size is within the margin. Agreement between methods doesn't show that they're right.", "quantities": [{"quantity": "the specific resistance at 300 K, in fΩ m²", "methods_and_checks": [{"for": ["MoSi2 (C11b)"], "about": "Landauer transmission from plane-wave DFT, in r²SCAN, PBEsol and LAK (the meta-GGA of Lebeda, Aschebrock and Kümmel), across one flat, ordered boundary that r²SCAN relaxed from potentials' proposals. The resistance leaves out the perfect crystals' ballistic one. We found no usable measurement of the resistance of a boundary or fault in such a compound. On elemental metals' clean boundaries this method missed its lab check, as in earlier studies, since real polycrystals resisted up to several times as much."}, {"for": ["WSi2 (C11b)"], "about": "Landauer transmission from plane-wave DFT, in r²SCAN, PBEsol, LAK (the meta-GGA of Lebeda, Aschebrock and Kümmel) and PBEsol+SOC (with spin–orbit coupling), across one flat, ordered boundary that r²SCAN relaxed from potentials' proposals. The resistance leaves out the perfect crystals' ballistic one. We found no usable measurement of the resistance of a boundary or fault in such a compound. On elemental metals' clean boundaries this method missed its lab check, as in earlier studies, since real polycrystals resisted up to several times as much."}], "members": [{"member": "MoSi2 (C11b)", "note": "In r²SCAN, PBEsol and LAK: a crystal has few channels. In the transmission's longer slab r²SCAN leaves a force of 0.19 eV/Å on a relaxed atom.", "r²SCAN": 15.9, "PBEsol": 14.2, "LAK": 18.2}, {"member": "WSi2 (C11b)", "note": "In r²SCAN, PBEsol, LAK and PBEsol+SOC: a crystal has few channels. In the transmission's longer slab r²SCAN leaves a force of 0.24 eV/Å on a relaxed atom.", "r²SCAN": 9.75, "PBEsol": 9.29, "LAK": 9.88, "PBEsol+SOC": 8.85}], "agreement": {"margin": 0.02, "all methods": {"on_each_member's_sign": {"agree": 2, "disagree": 0}, "on_each_pair's_order": {"agree": 1, "disagree": 0}}, "PBEsol against r²SCAN": {"on_each_member's_sign": {"agree": 2, "disagree": 0}, "on_each_pair's_order": {"agree": 1, "disagree": 0}, "mean_difference": -1.08, "mean_absolute_difference_as_percent_of_the_mean_size": 8.4, "mean_absolute_difference_in_changes_between_members_as_percent_of_their_mean_size": 20.2}, "LAK against r²SCAN": {"on_each_member's_sign": {"agree": 2, "disagree": 0}, "on_each_pair's_order": {"agree": 1, "disagree": 0}, "mean_difference": 1.21, "mean_absolute_difference_as_percent_of_the_mean_size": 9.5, "mean_absolute_difference_in_changes_between_members_as_percent_of_their_mean_size": 35.3}}}]}